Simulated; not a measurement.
{"formula": "C10H22MnN4O16P4", "space_group": "P-1", "property": "magnetic ordering temperature, exchange couplings and magnons", "method": {"name": "r²SCAN+U+rVV10 (U = 1.7 eV on Mn) fit to collinear orders' energies, with a classical Monte Carlo", "program": "The DFT code and UppASD 6.0.2", "known_error": "On oxides and fluorides with a U it was mostly too low, and came within a quarter of the measured ordering temperature for 7 of 9 in our first test but only 1 of 11 in a second, where it gave 0.1 to 2 times the measured one, and it was far too high for a ferromagnetic iodide."}, "notes": ["These values belong to the calculated collinear order, which may well not be the real one, and another order would have others.", "The couplings are from the energies of collinear orders, with the relaxed crystal held. 12 runs were made, in cells of up to 114 atoms. The k-meshes have 12 points.", "The model leaves out anisotropy, which can hold a collinear order against a small gain.", "The Curie–Weiss temperature is much rougher than an ordering temperature, and can have the wrong sign where couplings compete.", "A coupling's neighbours are the number of such pairs that an atom of its first site has, on average.", "With the same couplings, quantum spins S would have mean-field and Curie–Weiss temperatures (S + 1)/S times as large as these classical ones.", "With a U the couplings and magnons may still be too strong. Classical spins order too low, which can hide that in the temperature.", "The remaining notes are on the crystal's structure and ground state.", "In our tests on oxides of divalent Mn or Ni, the gap in r²SCAN with a U was mostly too narrow, by up to 1.8 eV.", "r²SCAN+U+rVV10 can choose the wrong magnetic order, or give one to a crystal that really has none."], "caution": "Some of these results are doubtful; see the notes after them.", "values": {"curie_temperature_K": null, "mean_field_temperature_K": null, "curie_weiss_temperature_K": -0.18, "model_keeps_the_order": false, "magnon_bandwidth_meV": null, "mean_spins_with_what_they_induce_μB": {"Mn": 5.0}, "chief_couplings": [{"pair": "Mn–Mn", "distance_Å": 7.2, "neighbours": 2, "J_meV": -0.02}]}, "structure": {"cell": {"a": 7.197, "b": 8.69, "c": 9.412, "alpha": 105.26, "beta": 108.71, "gamma": 98.05}, "sites": [["N", "2i", 0.1625, 0.9215, 0.4184], ["N", "2i", 0.2504, 0.8429, 0.624], ["H", "2i", 0.0128, 0.624, 0.5365], ["H", "2i", 0.0143, 0.6836, 0.9992], ["H", "2i", 0.095, 0.2807, 0.7324], ["H", "2i", 0.1631, 0.9936, 0.3457], ["H", "2i", 0.2465, 0.7554, 0.0408], ["H", "2i", 0.26, 0.8094, 0.834], ["H", "2i", 0.323, 0.5373, 0.3873], ["H", "2i", 0.3468, 0.5288, 0.0316], ["H", "2i", 0.3911, 0.4561, 0.6469], ["H", "2i", 0.4191, 0.0702, 0.6275], ["H", "2i", 0.4711, 0.9524, 0.8481], ["Mn", "1a", 0, 0, 0], ["C", "2i", 0.0262, 0.7761, 0.3816], ["C", "2i", 0.0804, 0.7271, 0.5117], ["C", "2i", 0.2969, 0.9606, 0.5653], ["C", "2i", 0.3668, 0.8327, 0.7776], ["C", "2i", 0.482, 0.6966, 0.7711], ["P", "2i", 0.3452, 0.2859, 0.3369], ["P", "2i", 0.3803, 0.2763, 0.016], ["O", "2i", 0.1174, 0.7845, 0.0338], ["O", "2i", 0.1895, 0.1235, 0.2482], ["O", "2i", 0.2302, 0.1119, 0.9382], ["O", "2i", 0.2302, 0.4264, 0.3219], ["O", "2i", 0.2622, 0.4157, 0.0137], ["O", "2i", 0.3366, 0.5417, 0.6991], ["O", "2i", 0.4626, 0.6991, 0.0567], ["O", "2i", 0.4693, 0.3117, 0.5084]], "relaxed_in": "r²SCAN+U+rVV10 (U = 1.7 eV on Mn)", "starting_structure": "a measured one from the Crystallography Open Database"}, "ground_state": {"method": "r²SCAN+U+rVV10", "program": "dft", "energy_above_hull_meV_per_atom": 195, "magnetic_order": "ferromagnetic", "kind_of_order_is_decided_in_this_method": false}, "notes_on_the_results": {"notes": ["They are fitted to E = −Σ J e·e over pairs of unit vectors, so a positive J favours parallel spins. There are 3 couplings, out to 9.4 Å, which take in those of longer bonds. Of the couplings, 2 are too small to tell from none, and taken as none. The fit misses the energies by 0.00 meV per spin, where those energies span 0.05 meV per spin.", "All of one atom's couplings add up to: Mn −0.05 meV.", "Cooled in UppASD, the model ends in a spiral or canted state, 0.05 meV per spin below this order. In that state the Mn–Mn pairs at 7.20 Å that are parallel in this order have a mean cosine of −1.00.", "In a classical Monte Carlo (UppASD) it is disordered even at a twenty-fifth of the 0.18 K of mean field, so no ordering temperature or magnons are given. Its couplings of over a twentieth of the strongest join the spins only into chains.", "The remaining notes are on the crystal's structure and ground state.", "The magnetic order is undecided, since the lowest states are too close to rank with confidence. The spins lie 7.2 Å or more apart and hardly couple, so they would be paramagnetic at all but the lowest temperatures."]}, "run_times": {"this_property": ["r²SCAN+U+rVV10 single point, 12 runs (114 atoms, 12 k-points, spin-polarised): 12 to 63 s each on 16 vCPUs, summing to 5.9 min.", "UppASD, classical Heisenberg Monte Carlo temperature scan with the model's ground state (1 spin and 1 coupling per cell, supercells of some thousands of spins): 17 s on 16 vCPUs (AMD EPYC).", "Together these used 99 vCPU-minutes."]}}